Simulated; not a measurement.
{"formula": "TaNiTe2", "space_group": "P3m1", "property": "band gap", "method": {"name": "HSE06, without phonons or spin–orbit coupling", "program": "dft", "known_error": "In our tests HSE06 left no gap in two magnets that are measured to have one of about 1 eV or more."}, "notes": ["The calculation keeps the crystal's symmetry, so it could miss a gap that needs orbitals or charges to order, or atoms to pair.", "Spin–orbit coupling, which is left out, can open a gap in a partly filled 4d or 5d shell.", "An atomic sphere holds only a third to three quarters of a 4d or 5d ion's spin."], "caution": "The crystal's structure or ground state is in some doubt; see the notes after the results.", "values": {"band_gap_eV": 0.0, "sizes_of_the_largest_moments_within_atomic_spheres_μB": {"Ta": 0.4}}, "structure": {"cell": {"a": 3.975, "c": 6.99}, "sites": [["Ni", "1a", 0, 0, 0], ["Ta", "1b", "1/3", "2/3", 0.1363], ["Te", "1a", 0, 0, 0.3787], ["Te", "1c", "2/3", "1/3", 0.8451]], "relaxed_in": "r²SCAN+rVV10", "starting_structure": "a calculated one from the Alexandria database"}, "ground_state": {"method": "r²SCAN+rVV10", "program": "dft", "energy_above_hull_meV_per_atom": 51, "band_gap_eV": 0.0, "band_gap_with_spin_orbit_eV": 0.0, "magnetic_order": "ferromagnetic", "kind_of_order_is_decided_in_this_method": false}, "notes_on_the_results": {"notes": ["It isn't counted as a half-metal in HSE06: the minority spin has a gap of 0.51 eV, but the Fermi level lies at or beyond its upper edge.", "The remaining notes are on the crystal's structure and ground state.", "The crystal lies 51 meV per atom above another structure of this formula, one from the Materials Project in space group Pmna.", "The magnetic order is undecided, since the lowest states are too close to rank with confidence. DFT often gives a metal weak moments that the real one lacks, so this one's may not be real."]}, "run_times": {"this_property": ["HSE06 single point with band energies, 2 runs (4 atoms, 196 k-points, bands at 5 k-points, spin-polarised): 56 to 87 s each on 16 vCPUs (Intel Xeon).", "PBEsol+U single point, 6 runs (4 atoms, 36 k-points, spin-polarised): 7 to 10 s each on 4 vCPUs (Intel Xeon), summing to 46 s.", "PBEsol+U search for the lowest filling of the orbitals (4 atoms, 36 k-points, spin-polarised, light settings): 9 s on 4 vCPUs (Intel Xeon).", "Together these used 42 vCPU-minutes."]}}